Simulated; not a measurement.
{"formula": "As2Te3", "space_group": "C2/m", "property": "relaxed structure and ground state", "method": {"name": "PBE+D3", "program": "dft", "in_general": "The crystal is relaxed with density functional theory in a plane-wave PAW code, using PBE+D3, with spin. That is PBE, a GGA functional, with the D3(BJ) correction for dispersion forces. DFT starts from a learned potential's guess (PET-MAD or PET-OMat) where that lies near the starting structure, and from the starting structure too where the guess goes far. A few collinear magnetic orders are tried wherever a moment survives, and the relaxation keeps the starting symmetry unless such an order lowers it. All this is at 0 K, for perfectly ordered crystals, without zero-point energy, spin–orbit coupling or a Hubbard U.", "caveats": ["Spin–orbit coupling, which is left out, may narrow or close this gap. In our tests on 257 tellurides, pooled over methods from PBE and r²SCAN to hybrids and G₀W₀, it took 0.2 eV off the gap in the median, and up to 0.6."]}, "values": {"volume_Å3_per_atom": 27.49, "density_g_per_cm3": 6.43, "formation_energy_eV_per_atom": -0.011, "band_gap_eV": 0.17, "least_direct_gap_eV": 0.42, "magnetic_order": "none"}, "structure": {"cell": {"a": 14.075, "b": 4.033, "c": 9.746, "beta": 96.25}, "sites": [["As", "4i", 0.1136, 0, 0.448], ["As", "4i", 0.3001, 0, 0.8587], ["Te", "4i", 0.1221, 0, 0.9607], ["Te", "4i", 0.2817, 0, 0.3414], ["Te", "4i", 0.4729, 0, 0.7155]], "relaxed_in": "PBE+D3", "starting_structure": "a measured one from the Crystallography Open Database", "before_relaxation": {"space_group": "C2/m", "cell": {"a": 14.337, "b": 4.015, "c": 9.887, "beta": 95.06}, "sites": [["As", "4i", 0.1129, 0, 0.4404], ["As", "4i", 0.299, 0, 0.8592], ["Te", "4i", 0.1253, 0, 0.9637], ["Te", "4i", 0.278, 0, 0.3406], ["Te", "4i", 0.4711, 0, 0.7116]]}}, "measured": ["Measured at 300 K: a = 14.337 Å, b = 4.015 Å, c = 9.887 Å and β = 95.06° (Morin et al., Inorganic Chemistry 54, 9936, 2015; COD 9017478). The relaxed volume is 3.0% smaller. In the measured cell, the relaxed fractional coordinates put every atom within 0.08 Å of its measured place."], "notes_on_the_results": {"notes": ["Relaxed As₂Te₃: space group C2/m, 10 atoms in the primitive cell, 27.49 Å³ per atom, 6.43 g/cm³", "Neighbours: As1 has 5 Te (1 at 2.69, 2 at 2.77 and 2 at 3.13 Å). As2 has 6 Te at 2.79 to 2.95 Å. Te1 has 3 As (1 at 2.79 and 2 at 2.82 Å). Te2 has 5 As (1 at 2.69, 2 at 2.95 and 2 at 3.13 Å). Te3 has 3 As (2 at 2.77 and 1 at 2.93 Å).", "The strongest bonds, judged by their lengths, form chains, and the shortest contact between those is As–Te at 3.13 Å.", "DFT ends in this structure both from the starting structure and from a learned potential's guess.", "Formation energy: −0.011 eV per atom, from grey As (space group R-3m) and trigonal Te (space group P3_121).", "Magnetism: no moments survive from a start with parallel spins.", "Band gap (PBE+D3): 0.17 eV, indirect, from a point near k = (0, 0, 0.31) to the zone-boundary point k = (1, 0, 0). The least direct gap is 0.42 eV, at a point near k = (1, 0.17, 0). Spin–orbit coupling, which is left out, may narrow or close this gap. In our tests on 257 tellurides, pooled over methods from PBE and r²SCAN to hybrids and G₀W₀, it took 0.2 eV off the gap in the median, and up to 0.6. Here k is in the reciprocal axes of the conventional cell."]}, "run_times": {"this_calculation": ["PBE+D3 single point, 4 runs (10 atoms): from 4 s (48 k-points, light settings) to 8 s (40 k-points, spin-polarised) on 4 vCPUs (AMD EPYC), summing to 25 s.", "PBE+D3 relaxation, 2 runs (10 atoms): 11 s (144 k-points, 7 steps) and 13 s (81 k-points, 10 steps) on 16 vCPUs (AMD EPYC).", "PBE+D3 relaxation, 3 runs (10 atoms): from 9 s (40 k-points, 7 steps) to 20 s (80 k-points, 9 steps) on 4 vCPUs (AMD EPYC), summing to 40 s.", "PBE+D3 single point with band energies (10 atoms, 96 k-points, bands at 140 k-points): 21 s on 16 vCPUs (Intel Xeon).", "PBE+D3 single point with band energies, 5 runs (10 atoms, 96 k-points): from 8 s (bands at 25 k-points) to 13 s (bands at 65 k-points) on 4 vCPUs (AMD EPYC), summing to 52 s.", "s-dftd3, D3 dispersion energies at several volumes (10 atoms): 2 s on 4 vCPUs (Intel Xeon).", "Together these used 20 vCPU-minutes."]}}